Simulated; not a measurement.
{"formula": "AgZr4S8", "space_group": "R-3m", "property": "relaxed structure and formation energy", "method": {"name": "r²SCAN", "program": "dft", "known_error": "On compounds other than oxides and halides in our tests, it missed measured formation enthalpies by 0.06 eV per atom and volumes by 1.6% on average. Its competing phases and elements may have used any of our builds. Put on one zero, their energies agreed within 0.13 meV per atom in nine of ten, but about one magnetic run in fifty ended in another state."}, "notes": ["A learned potential took the relaxation's first steps, and DFT finished it. No distortion of lower symmetry was looked for, except any that an order of spins or orbitals brings, so the crystal may be unstable against one.", "The hull is built from a list of measured and predicted phases of these elements, in the same method. Most of those were relaxed by a learned potential and then loosely by DFT, which in a few left the potential's cell as it was.", "In our tests the cohesive energies of 22 transition metals missed by 0.4 eV per atom on average, and a compound carries its elements' errors in proportion.", "The states at the Fermi level are averaged over about 0.1 eV.", "A label such as Zr1 counts that element's sites, in the structure's order.", "The formation energy is relative to fcc Ag, ω-Zr (lower in r²SCAN than its usual form) and orthorhombic S₈."], "values": {"formation_energy_eV_per_atom": -1.6, "energy_above_hull_meV_per_atom": 55, "cohesive_energy_eV_per_atom": 5.39, "band_gap_eV": 0.0, "states_at_fermi_level_per_eV_per_atom": 0.41, "unenhanced_sommerfeld_coefficient_mJ_per_K2_per_mol_of_atoms": 0.98, "density_g_per_cm3": 4.0, "volume_Å3_per_atom": 23.28, "magnetic_order": "none", "dimensions_of_bonding": 3, "is_polar": false, "nearest_neighbours_Å": {"Zr–S": 2.57, "Ag–S": 2.76}, "neighbours": {"Ag": "6 S at 2.76 Å [AgS₆ octahedron, angles 84 to 96°]", "Zr1": "6 S at 2.58 Å [ZrS₆ octahedron]", "Zr2": "6 S (2 at 2.57 and 4 at 2.59 Å) [ZrS₆ octahedron]", "S1": "3 Zr at 2.57 Å", "S2": "3 Zr (1 at 2.58 and 2 at 2.59 Å) and 1 Ag at 2.76 Å"}, "shortest_distances_of_other_pairs_Å": {"Zr–Zr": 3.67, "Ag–Zr": 3.87}, "lowest_mixture_of_other_formulas": [{"formula": "ZrS2", "space_group": "P-3m1", "share_of_atoms": 0.923, "formation_energy_eV_per_atom": -1.793, "structure_is_from": "the Materials Project"}, {"formula": "Ag", "share_of_atoms": 0.077}], "energy_above_that_mixture_meV_per_atom": 55}, "structure": {"cell": {"a": 7.343, "c": 19.442}, "sites": [["Ag", "3a", 0, 0, 0], ["Zr", "3b", 0, 0, 0.5], ["Zr", "9d", 0.5, 0, 0.5], ["S", "6c", 0, 0, 0.2416], ["S", "18h", 0.166, 0.834, 0.576]], "relaxed_in": "r²SCAN", "before_relaxation": {"source": "a calculated one from the Alexandria database", "space_group": "R-3m", "cell": {"a": 7.327, "c": 19.977}, "sites": [["Ag", "3a", 0, 0, 0], ["Zr", "3b", 0, 0, 0.5], ["Zr", "9d", 0.5, 0, 0.5], ["S", "6c", 0, 0, 0.2407], ["S", "18h", 0.1662, 0.8338, 0.5753]]}}, "notes_on_the_results": {"notes": ["Through its 6 S, Ag shares edges with 6 Zr, and corners with 6 Zr. Through its 6 S, Zr1 shares edges with 6 Zr, and corners with 6 Ag. Through its 6 S, Zr2 shares edges with 2 Ag and 6 Zr.", "Another structure of this formula, one built by analogy with a form of CuZr₄S₈, in space group F-43m, lies 36 meV per atom below the crystal. That structure has a formation energy of −1.636 eV per atom and 23.1 Å³ per atom, and is listed with 13 atoms in its primitive cell. On its own mesh of k-points, that structure's gap is zero in r²SCAN.", "No lower state came from starting with parallel spins.", "Its Fermi level lies about 0.4 eV above a gap of about 1.1 eV, with 1 electron between them for every 13 atoms."]}, "run_times": {"relaxation_and_ground_state": ["The learned potential PET-MAD, first guess at the structure, which DFT may not use (13 atoms): 12 s on 4 vCPUs (AMD EPYC).", "r²SCAN single point, 5 runs (13 atoms): from 8 s (5×5×5 k-mesh, light settings) to 12 s (5×5×5 k-mesh, spin-polarised, light settings) on 4 vCPUs, summing to 51 s.", "r²SCAN relaxation (13 atoms, 5×5×5 k-mesh, 6 steps): 9 s on 16 vCPUs (AMD EPYC).", "r²SCAN single point with band energies (13 atoms, 162 k-points, bands at 101 k-points): 10 s on 16 vCPUs (AMD EPYC).", "Together these used 9.3 vCPU-minutes."]}}